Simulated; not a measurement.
{"formula": "Na3SbS4", "space_group": "I-43m", "property": "large polarons", "method": {"name": "r²SCAN, by Fröhlich's model and Feynman's solution of it, from the band masses, the Born charges and the vibrations at Γ", "program": "dft", "known_error": "In our tests on six simple semiconductors and halides, the electrons' coupling lay within 20% of the value that follows from measurements in five (listed by Devreese, arXiv:cond-mat/0004497) and was half of it in CuCl (whose measured phonon we took from memory), and holes, edges of d or f bands and compounds of Pb, Bi or Po weren't tested."}, "notes": ["Spin–orbit coupling is left out. Where an edge is made of the levels of Sb, other than s levels, it can change that carrier's mass severalfold, and the other values change with the mass.", "Masses are in electron masses, at the polar phonons' energy from each band edge, and α is the Fröhlich coupling. The model leaves out short-range forces, which can trap a carrier whatever its α.", "The remaining notes are on the crystal's structure and ground state.", "The gap in r²SCAN is typically 20 to 30% too narrow, by our tests."], "caution": "Some of these results are doubtful; see the notes after them.", "structure": {"cell": {"a": 7.177}, "sites": [["Na", "6b", 0, 0.5, 0.5], ["Sb", "2a", 0, 0, 0], ["S", "8c", 0.1887, 0.1887, 0.1887]], "relaxed_in": "r²SCAN", "starting_structure": "a calculated one from the Materials Project"}, "values": {"electron_frohlich_coupling": 4.02, "electron_polaron_binding_meV": 91, "electron_polaron_mass_m_e": 2.3, "hole_frohlich_coupling": 4.74, "hole_polaron_binding_meV": 109, "hole_polaron_mass_m_e": 5.3, "mean_longitudinal_polar_phonon_meV": 21}, "ground_state": {"method": "r²SCAN", "program": "dft", "energy_above_hull_meV_per_atom": 5, "magnetic_order": "none"}, "notes_on_the_results": {"notes": ["ε∞ is 4.36 and ε₀ is 14.6, and 1/ε∞ − 1/ε₀, as a mean over directions, is 0.161. The longitudinal polar modes that screen most lie between 9 and 49 meV. One mean stands for them only roughly.", "Electrons, at H: the conductivity mass is 0.89, and α uses ⟨√m⟩² = 0.89. Summed over the polar modes, α is 4.02, and with a mean phonon of 21 meV the length √(ħ/2mω) is 14.2 Å. The polaron is bound by 91.0 meV, and its mass is 2.3. Another valley at Γ, 0.06 eV further from the gap, is left out.", "Holes, at H: the conductivity mass is 1.5, and α uses ⟨√m⟩² = 1.2, over 3 bands. Summed over the polar modes, α is 4.74, and with a mean phonon of 21 meV the length √(ħ/2mω) is 12.0 Å. The polaron is bound by 109 meV, and its mass is 5.3. The bands' mixing, which is left out, would make the polaron heavier. By direction and band, the masses run from about 0.75 to 3.1 or more, so one mass stands for them only roughly.", "The stiffness against its softest strain is too small, or too uncertain, to tell whether the structure is mechanically stable.", "The remaining notes are on the crystal's structure and ground state.", "The crystal lies 5 meV per atom above another structure of this formula, a measured one (COD 4518779) in space group P-42_1c."]}, "run_times": {"this_property": ["r²SCAN DFPT Γ-point phonons, permittivity and Born charges with their ground state (8 atoms, 5×5×5 k-mesh, further k-points of its own for the field's response): 15 s on 16 vCPUs (AMD EPYC).", "r²SCAN single point with band energies, 4 runs (8 atoms, 4×4×4 k-mesh): from 5 s (bands at 2 k-points) to 12 s (bands at 49 k-points) on 4 vCPUs (AMD EPYC), summing to 30 s.", "Together these used 6.0 vCPU-minutes."]}}